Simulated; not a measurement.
{"formula": "Mg6ZnCoO8", "space_group": "P4/mmm", "property": "orbital make-up of the electronic states", "method": {"name": "r²SCAN+U (U = 2.3 eV on Co), with Löwdin's projections of the states", "program": "our DFT code", "known_error": "In our tests on eleven compounds of Cr to Ni, VASP's U, which acts on other orbitals than our DFT code's, gave the d states 1 to 9 points more of the valence edge, in one made the lowest empty state another band's, and moved the d states' centre up by up to 0.4 eV and the anion's p down by up to 0.6 in the five where those were compared, while another choice of orbitals often changes a share by 10 to 60% of itself."}, "notes": ["Our DFT code projects the states on free atoms' orbitals, made orthogonal by Löwdin's method, and our own script averages over energy, so counts and shares are approximate.", "A shell's centre is the mean energy of the middle 80% of its filled states, over all its element's atoms, and its marks are the means around their 10% and 90% points. Its count includes its share of the bonds, so a formally empty shell has one too.", "What a shell has below the lowest energy that is counted, as in the 2s bands of N, O and F, is left out, so its count can be short.", "In our tests against measurement (in arXiv:1505.05245 and arXiv:2007.11150), r²SCAN put the d states of Zn and Cd 1.6 to 3.2 eV too high.", "Energies are from the valence-band top, and states are counted down to −12 eV, or −17 for Zn 3d. A shell may have gaps between its marks, so its centre is a mean and needn't be a level. Weight in a distant band can pull a mark far out, and the centre too.", "The U lowers the filled states of the shell that it acts on and raises the empty ones, so these figures depend on its size.", "The shares of the highest filled and the lowest empty state are means over any states that are degenerate with them. Those within 0.3 eV can differ, since a flatter band nearby can outweigh that state.", "The rest of the states lies in shells that aren't named, such as most elements' outer s, or in no orbital, as between the atoms. Most metals' empty p shells aren't projected on, so their neighbours' counts and shares take in part of that weight.", "The remaining notes are on the crystal's structure and ground state.", "In our tests on oxides, the gap in r²SCAN with a U missed measured ones by 0.5 eV on average, and was about as often too wide as too narrow.", "r²SCAN+U can choose the wrong magnetic order, or give one to a crystal that really has none."], "caution": "The crystal's structure or ground state is in some doubt; see the notes after the results.", "structure": {"cell": {"a": 4.221, "c": 8.444}, "sites": [["Mg", "1a", 0, 0, 0], ["Mg", "1b", 0, 0, 0.5], ["Mg", "4i", 0, 0.5, 0.2501], ["Zn", "1c", 0.5, 0.5, 0], ["Co", "1d", 0.5, 0.5, 0.5], ["O", "2e", 0, 0.5, 0.5], ["O", "2f", 0, 0.5, 0], ["O", "2g", 0, 0, 0.2501], ["O", "2h", 0.5, 0.5, 0.25]], "relaxed_in": "r²SCAN+U (U = 2.3 eV on Co)", "starting_structure": "a calculated one from the Materials Project"}, "values": {"filled_shells": {"Zn 3d": {"electrons_per_atom": 9.9, "centre_eV": -5.17, "lower_mark_eV": -6.1, "upper_mark_eV": -2.9}, "Co 3d": {"electrons_per_atom": 7.2, "centre_eV": -2.69, "lower_mark_eV": -5.5, "upper_mark_eV": -0.4}, "O 2p": {"electrons_per_atom": 5.5, "centre_eV": -3.23, "lower_mark_eV": -5.6, "upper_mark_eV": -1.5}}, "shares_within_0.3_eV_of_the_valence_band_top_percent": {"O 2p": 50, "Co 3d": 42, "Zn 3d": 6, "the rest": 2}, "shares_within_0.3_eV_of_the_conduction_band_bottom_percent": {"Co 3d": 93, "O 2p": 5, "the rest": 2}, "shares_of_the_highest_filled_state_percent": {"O 2p": 60, "Co 3d": 29, "Zn 3d": 9, "the rest": 2}, "shares_of_the_lowest_empty_state_percent": {"Co 3d": 93, "O 2p": 4, "the rest": 3}}, "ground_state": {"method": "r²SCAN+U", "program": "our DFT code", "energy_above_hull_meV_per_atom": 12, "magnetic_order": "antiferromagnetic"}, "notes_on_the_results": {"notes": ["The remaining notes are on the crystal's structure and ground state.", "The electrons with a U may settle in several states, and this is the lowest that a search found in this cell."]}, "run_times": {"this_property": ["Our DFT code, r²SCAN+U single point with density of states (32 atoms, 75 k-points, 700-point k-mesh for the density of states, spin-polarised): 2.1 min on 16 vCPUs (AMD EPYC)."]}}